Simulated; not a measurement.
{"formula": "P2S7", "space_group": "P-1", "property": "relaxed structure and formation energy", "method": {"name": "r²SCAN+rVV10", "program": "dft", "known_error": "On crystals of molecules or chains in our tests, it missed measured formation enthalpies by 0.07 eV per atom and volumes by 3% on average. Its competing phases and elements may have used any of our builds. Put on one zero, their energies agreed within 0.13 meV per atom in nine of ten, but about one magnetic run in fifty ended in another state."}, "notes": ["A learned potential took the relaxation's first steps, and DFT finished it. No distortion of lower symmetry was looked for, except any that an order of spins or orbitals brings, so the crystal may be unstable against one.", "The hull is built from a list of measured and predicted phases of these elements, in the same method. Most of those were relaxed by a learned potential and then loosely by DFT, which in a few left the potential's cell as it was.", "A label such as P1 counts that element's sites, in the structure's order.", "The gap in r²SCAN+rVV10 is typically 20 to 30% too narrow, by our tests."], "values": {"formation_energy_eV_per_atom": -0.174, "energy_above_hull_meV_per_atom": 0, "cohesive_energy_eV_per_atom": 3.36, "band_gap_eV": 2.03, "gap_is_direct": false, "least_direct_gap_eV": 2.12, "density_g_per_cm3": 2.22, "volume_Å3_per_atom": 23.85, "magnetic_order": "none", "dimensions_of_bonding": 1, "is_polar": false, "nearest_neighbours_Å": {"P–S": 1.92, "S–S": 2.05}, "neighbours": {"P1 and P2": "4 S at 1.92 to 2.14 Å", "S1 and S6": "2 P at 2.12 to 2.14 Å (86° apart)", "S2 and S3": "1 S at 2.05 to 2.06 Å and 1 P at 2.11 Å (S–S–P 102°)", "S4 and S5": "1 P at 1.92 to 1.93 Å", "S7": "2 S at 2.05 and 2.06 Å (106° apart)"}, "lowest_mixture_of_other_formulas": [{"formula": "P4S10", "space_group": "P-1", "share_of_atoms": 0.778, "formation_energy_eV_per_atom": -0.209, "structure_is_from": "the Materials Project"}, {"formula": "S", "share_of_atoms": 0.222}], "energy_above_that_mixture_meV_per_atom": -11}, "structure": {"cell": {"a": 6.018, "b": 6.497, "c": 11.102, "alpha": 82.86, "beta": 89.82, "gamma": 85.2}, "sites": [["P", "2i", 0.0546, 0.1703, 0.0644], ["P", "2i", 0.3698, 0.198, 0.5056], ["S", "2i", 0.1567, 0.8474, 0.087], ["S", "2i", 0.1489, 0.7716, 0.7863], ["S", "2i", 0.2426, 0.2507, 0.6774], ["S", "2i", 0.2836, 0.3618, 0.0487], ["S", "2i", 0.2728, 0.4318, 0.3891], ["S", "2i", 0.2834, 0.9, 0.472], ["S", "2i", 0.3747, 0.9915, 0.7872]], "relaxed_in": "r²SCAN+rVV10", "before_relaxation": {"source": "a calculated one from the Materials Project", "space_group": "P-1", "cell": {"a": 6.218, "b": 6.598, "c": 11.486, "alpha": 82.61, "beta": 88.17, "gamma": 85.84}, "sites": [["P", "2i", 0.0525, 0.1655, 0.0633], ["P", "2i", 0.3713, 0.1914, 0.5072], ["S", "2i", 0.1471, 0.8494, 0.0818], ["S", "2i", 0.1481, 0.777, 0.7916], ["S", "2i", 0.2472, 0.2428, 0.6745], ["S", "2i", 0.2745, 0.355, 0.0494], ["S", "2i", 0.2749, 0.4196, 0.3971], ["S", "2i", 0.2934, 0.896, 0.477], ["S", "2i", 0.3692, 0.9935, 0.7836]]}}, "notes_on_the_results": {"notes": ["Through its 4 S, each P shares an edge with 1 P.", "The strongest bonds, judged by their lengths, form chains, and the shortest contact between those is S–S at 3.26 Å.", "The formation energy is relative to black P (measured enthalpies usually start from red P or else from white P, which lies higher) and orthorhombic S₈.", "Another structure of this formula, one from the Materials Project in space group P2_1/c, lies 2 meV per atom above the crystal, which counts as a tie, and its volume is about 3% larger.", "No moments survive from a start with parallel spins.", "The band gap is indirect, from the zone-boundary point k = (0, 0, 0.5) to the zone-boundary point k = (0.5, 0, −0.5). The least direct gap lies at the zone-boundary point k = (0.5, 0, −0.5). Here k is in the reciprocal axes of the conventional cell."]}, "run_times": {"relaxation_and_ground_state": ["The learned potential PET-MAD, first guess at the structure, which DFT may not use (18 atoms): 11 s on 4 vCPUs (AMD EPYC).", "r²SCAN+rVV10 single point (18 atoms, 24 k-points, spin-polarised): 8 s on 16 vCPUs (AMD EPYC).", "r²SCAN+rVV10 relaxation, 2 runs (18 atoms): 10 s (24 k-points, 10 steps) and 11 s (100 k-points, 2 steps) on 16 vCPUs (AMD EPYC).", "r²SCAN+rVV10 single point with band energies, 3 runs (18 atoms, 24 k-points): from 6 s (bands at 15 k-points) to 11 s (bands at 131 k-points) on 16 vCPUs (AMD EPYC), summing to 25 s.", "Together these used 15 vCPU-minutes."]}}